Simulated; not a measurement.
{"formula": "HoCuPb", "space_group": "P6_3/mmc", "property": "optical response and colour of a metal", "method": {"name": "r²SCAN", "program": "our DFT code", "known_error": "In our tests on 21 metals, its reflectance near 633 nm missed the measured one by 4 percentage points in the median, but by 19 to 28 in copper, TiN and AuAl₂, and in an earlier test by 38 in VN."}, "notes": ["The spectrum is that of independent particles, without local fields or spin–orbit coupling. The free electrons' damping isn't calculated, but taken as 0.1 eV. The transitions between bands are smeared by 0.1 eV, and their lifetimes, which would smooth peaks and dips, are left out.", "A reflectance is a flat surface's at normal incidence, and the colour is that of its mirror reflection in daylight. They and ε are means over polarisations. The film is free-standing and has that mean ε, and the sunlight is AM1.5G. The sphere is far smaller than the wavelength, and a value for a range is a mean over photon energy. The dip is the lowest clear local minimum from 390 to 750 nm, and its place is only rough.", "r²SCAN puts the filled d bands of Cu too high, so any transitions from them begin too low, in a true metal by some tenths of an eV. The 4f electrons of Ho are held in the core, so every transition from or to them is missing.", "The lowest plasmon is taken as the first energy at which ε₁ rises through zero with an ε₂ under 2, or under 5 if that zero is sharp. The strongest peak of energy loss can lie far higher. Over 8 eV ε₁ often grazes zero, so the plasmon can be many eV wide, and another zero could have counted. Its energy hasn't been tested against measurement.", "The remaining notes are on the crystal's structure and ground state.", "A real form can lie above another if it is made at high pressure or temperature. DFT can also misrank two forms, as r²SCAN puts rutile above anatase, and hcp Co above bcc.", "Ho is calculated as trivalent, with its 4f electrons held in the core, so their moment and levels are left out. Its PAW file is pslibrary's, regenerated with an added f projector that was set by agreement with VASP.", "The ground state's values with spin–orbit coupling are our DFT code's without it, plus the changes that VASP finds in r²SCAN, since our DFT code can't add it with our PAW files that hold 4f electrons in the core."], "values": {"unscreened_plasma_energy_of_free_electrons_eV": 3.24, "least_unscreened_plasma_energy_over_polarisations_eV": 2.29, "polarisation_of_plasmon_and_onset": "across c", "lowest_plasmon_eV": 13.69, "interband_onset_eV": null, "reflectance_percent": {"450 nm": 41, "550 nm": 47, "633 nm": 60, "650 nm": 62}, "permittivity_at_633_nm": {"ε1": -4.5, "ε2": 18}, "dip_in_reflectance": {"wavelength_nm": 470, "reflectance_percent": 40}, "interband_ε2": {"0.5 eV": 19, "0.75 eV": 21, "1 eV": 50, "1.25 eV": 29, "1.5 eV": 24, "2 eV": 16, "3 eV": 13, "5 eV": 9.4}, "plasmonic_quality_−ε1/ε2_at_633_nm": 0.26, "colour_CIELAB": {"L*": 76, "a*": 7, "b*": 9, "C*": 11}, "sunlight_absorbed_by_an_opaque_piece_percent": 46, "daylight_through_a_10_nm_film_percent": 32, "width_of_hyperbolic_range_eV": 0.1, "absorption_of_a_small_sphere_in_water_um2_per_um3": {"400 to 700 nm": 17, "700 to 1350 nm": 4.3}, "mean_interband_ε2_from_800_to_2500_nm": 30}, "structure": {"cell": {"a": 4.543, "c": 7.425}, "sites": [["Ho", "2a", 0, 0, 0], ["Cu", "2c", "1/3", "2/3", 0.25], ["Pb", "2d", "1/3", "2/3", 0.75]], "relaxed_in": "r²SCAN", "starting_structure": "a calculated one from the Materials Project"}, "ground_state": {"method": "r²SCAN", "program": "our DFT code", "energy_above_hull_meV_per_atom": 100, "magnetic_order_without_4f_moments": "none"}, "notes_on_the_results": {"notes": ["The free electrons' plasma energy is 3.24 eV (3.6 across c and 2.3 along c). The plasmon is given for light polarised across c, where the crystal conducts best. That polarisation's ε₁ first rises through zero at 0.71 eV, but with an ε₂ of 18 that is too damped to count as a plasmon. The lowest zero that is sharp, or has little loss, is the plasmon at 13.69 eV.", "Up to 8 eV, the mean ε₂ of the transitions between bands has a local peak of 50 at 1.0 eV. For light polarised across c, the ε₂ of the transitions between bands is already over 1 at 0.3 eV, the lowest energy that is looked at, so no onset is given. A clear window, in which it stays under 1 just above the plasmon, is looked for only where the plasmon lies under 5 eV.", "At 633 nm, by axis, ε is −1.8 + 21i across c and −10 + 9.9i along c. Depending on the polarisation, it reflects 56% across c and 68% along c, a contrast of 12 points.", "The absorption of a small sphere of it in water has no strong, clear peak between 0.5 and 5 eV, but rises to 54 μm² per μm³ by 5 eV. The sphere's plasmon needs ε₁ near −3.5 and a small ε₂.", "From 0.41 eV to 0.51 eV the crystal is hyperbolic: ε₁ is negative for one polarisation and positive for another, and in both larger in size than ε₂. The loss matters least at 0.42 eV, where ε is −49 + 44i across c and 24 + 20i along c. Its lower end is set by the positive ε₁, and just beyond it ε is 21 + 21i along c. Its upper end is set by the negative ε₁, and just beyond it ε is −28 + 29i across c.", "The remaining notes are on the crystal's structure and ground state.", "The crystal lies 100 meV per atom above another structure of this formula, one built by analogy with a form of HoAuPb, in space group F-43m."]}, "run_times": {"this_property": ["Our DFT code, r²SCAN single point with independent-particle optics (6 atoms, 600 k-points, 48 empty bands, k·p interpolation between the k-points): 29 min on 4 vCPUs (AMD EPYC)."]}}